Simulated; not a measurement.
{"formula": "Ag2GaBO4", "space_group": "I-4", "property": "point defect", "of": {"defect": "Ag on Ga's site"}, "method": {"name": "r²SCAN supercell at one k-point, searched from several starting structures in PBEsol, corrected for its size, and set against HSE06's band edges", "program": "VASP 6.6.1, with our DFT code for the band edges and the permittivity, and pydefect 0.10.1 for the correction", "known_error": "This sort of defect wasn't checked systematically, but donors' levels deeper than 0.1 eV were 0.4 eV from measured ones on average, and anion vacancies' 0.6 eV; formation energies were 0.5 eV off for Schottky and Frenkel pairs, nearly all in halides, and a like calculation of neutral oxygen vacancies was 0.8 eV off."}, "notes": ["Charges from 0 to −4 were calculated, in a supercell of 64 atoms whose images lie 9.8 Å apart. There, at one mean-value k-point, away from Γ, VASP relaxed 18 defect structures with PBEsol, and then, with r²SCAN, the best at each charge that the defect held. A relaxation stops, often at its first step in the second functional, once it is predicted to gain under 4 meV more in the first or 8 meV in the second, and that gain is counted. One that runs out of steps may have up to 50 meV left. The size correction (after Kumagai and Oba) uses a static permittivity of 10.7 to 11.7 by axis.", "Each charge's spin was chosen at a k-point that splits degenerate levels, and in PBEsol unless another came close there, so a higher one may be the true one. Only the nearest neighbours are listed, so longer bonds may be left out.", "The remaining notes are on the crystal's structure and ground state.", "r²SCAN puts Cu's and Ag's filled d levels too high, so such a compound's gap is typically 0.8 to 1.5 eV too narrow, and can close."], "caution": "Some of these results are doubtful; see the notes after them.", "structure": {"cell": {"a": 4.894, "c": 7.507}, "sites": [["Ag", "2a", 0, 0, 0], ["Ag", "2c", 0, 0.5, 0.25], ["Ga", "2b", 0, 0, 0.5], ["B", "2d", 0, 0.5, 0.75], ["O", "8g", 0.1277, 0.2842, 0.6385]], "relaxed_in": "r²SCAN", "starting_structure": "a calculated one from the Alexandria database"}, "values": {"host_band_gap_eV": 2.07, "stable_charges": null, "transition_levels": [{"charges": "0/-1", "above_valence_band_eV": null, "below_conduction_band_eV": null}], "formation_energy_with_fermi_level_at_valence_band_top_eV": {"0": null, "-1": 2.58, "-2": 4.83}, "formation_energy_with_fermi_level_in_mid_gap_eV": null, "growth_for_these_energies": {"chemical_potentials_from_elements_at_0_K_eV": {"Ag": -0.06, "Ga": -4.94}, "in_equilibrium_with": ["the phases into which the crystal would decompose, in its place", "solid Ag₃B₅O₉ from the Materials Project", "solid AgGaO₂ from the Materials Project", "solid Ag₃O from the Materials Project", "solid AgBO₂ from the Materials Project"]}, "unpaired_electrons": {"0": 2, "-1": 1}}, "ground_state": {"method": "r²SCAN", "program": "our DFT code", "energy_above_hull_meV_per_atom": 77, "magnetic_order": "none"}, "notes_on_the_results": {"notes": ["Aligned by the mean electrostatic potential, HSE06's valence-band top lies 0.89 eV below r²SCAN's, and its conduction-band bottom 0.32 eV above r²SCAN's, whose gap is 0.87 eV with the supercell's settings. Unless it is said below, a deep level stays put while those edges move, so its depth changes by that edge's shift.", "At a charge of −1, with one unpaired electron and 56% of the atoms' spin on two Ag and two O, it has 4 O at 2.06 to 2.38 Å, where Ga had 4 O at 1.85 Å, and lies 0.6 Å off the site. At a charge of 0, with two unpaired electrons and 59% of the atoms' spin on two Ag and three O, it has 4 O at 2.09 to 2.25 Å, where Ga had 4 O at 1.85 Å, and lies 0.4 Å off the site.", "At a charge of −2 it or the atoms near it can rearrange, but the best such structure that was found seems to miss being stable by 0.18 eV (which isn't settled) where it comes nearest: it has 4 O at 2.01 to 2.37 Å, where Ga had 4 O at 1.85 Å, and lies 0.6 Å off the site.", "By these energies the crystal can't form from O₂ at 1000 K and 1 bar (−1.10 eV for O), so, of the growths that its competing phases allow, the one that needs the least of that gas is taken, whether or not it is the best. These energies put the crystal 77 meV per atom above its competing phases of other formulas, so it is taken as level with them, which narrows the chemical potentials' range or fixes them.", "The following capture's numbers are only for information, and aren't settled, since the energy of one of its two charges isn't. At a charge of −1 the defect can capture a hole from the valence-band top, which frees 1.40 eV. The atoms then move, by 6.6 amu^½ Å in mass-weighted distance, and give 0.32 eV to phonons, so the emission peaks at 1.08 eV. Of that relaxation, 0.24 eV is the correction for the cell's size, mostly for the ions' polarisation beyond it. The motion and its forces are only those within the cell. They relax too little within the cell for the phonons' energy to be told from noise, but by a classical estimate the band is 0.30 eV wide at half its height at 300 K. As it came, that energy is 65 meV, for a Huang–Rhys factor of 4.9, which is only for information. The two states' parabolas cross 0.93 eV up, which is the classical barrier to capture without light. Any error in HSE06's gap passes into these energies. This isn't the light of a transition within Ag's own d or f shells, which wasn't calculated. With so little relaxation the barrier can't be told from noise either. The hole is taken from its band's edge, though by this method it first traps itself in this crystal, by 0.61 eV, which would lower the zero-phonon line by as much. In our tests in GaN, this method's emission peaks were 0.15 to 0.9 eV too low.", "Where Ag has a partly filled d or f shell, its levels are less sure, since r²SCAN misplaces such a shell. No run was made at a positive charge, since the search stops where PBEsol shows no level of the defect's own for more holes, so such a state isn't ruled out.", "This method gives each carrier all of its band edge's move from r²SCAN to HSE06, or none of it, though a carrier may really take a part. Carriers that several atoms near the defect share are given none, which may leave the calculated state too low at a charge of 0. So the energy at a charge of 0 turns on that, and isn't settled. That leaves the list of stable charges, the formation energy in mid-gap and the level (0/−1) unsettled.", "These numbers aren't settled, and are only for information. The charges that came out stable are 0 and −1. With the Fermi level at the valence-band top, the formation energy came out at 1.18 eV at a charge of 0. Counted from the valence-band top, the runs put the level (0/−1) at 1.40 eV. In mid-gap the formation energy came out at 1.18 eV.", "No growth is in equilibrium with so unstable a crystal. Its own atoms' chemical potentials are on average 0.08 eV higher than those that are used, and one element's may be many times that, which would shift the formation energies, but not the levels."]}, "run_times": {"this_property": ["Our DFT code, r²SCAN single point (8 atoms, 5×5×5 k-mesh): 5 s on 4 vCPUs (Intel Xeon 6975P-C).", "Our DFT code, HSE06 single point with band energies (8 atoms, 6×6×6 k-mesh, bands at 2 k-points): 30 s on 16 vCPUs (AMD EPYC).", "Our DFT code, r²SCAN single point with band energies (8 atoms, 6×6×6 k-mesh, bands at 4 k-points): 11 s on 4 vCPUs (Intel Xeon Platinum 8175M).", "Our DFT code, r²SCAN DFPT Γ-point phonons, permittivity and Born charges with their ground state (8 atoms, 245 k-points, further k-points of its own for the field's response): 1.9 min on 4 vCPUs (Intel Xeon 6975P-C).", "pydefect, finite-size charge corrections, 33 runs: 2 to 3 s each on 4 vCPUs, summing to 74 s.", "Its runs, timed or not, include those on the perfect crystal, and any on an element, but not those behind its hull of competing phases."]}}